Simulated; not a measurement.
{"formula": "La2Pt4GaSn3", "space_group": "P-4m2", "property": "Mössbauer parameters", "of": {"nucleus": "119Sn"}, "method": {"name": "r²SCAN", "program": "dft", "known_error": "In our tests its isomer shifts missed 27 measured ones by 0.12 mm/s on average, and its splittings were typically a quarter off, and too large for tin(II)."}, "notes": ["The parameters are for atoms at rest. Velocities are for the γ ray of 23.87 keV. The splitting has the sign of eQVzz, for the excited level's tabulated quadrupole moment Q of −132 mb (Stone, IAEA, INDC(NDS)-0833, 2021). A site's number counts its element's sites in the structure's order.", "The isomer shift is against CaSnO₃ or SnO₂, from the density at the nucleus by a straight line that is fitted to the measured shifts of 27 sites. How well it ranks similar crystals hasn't been tested.", "Spin–orbit coupling is left out, which can move the gradients at and beside Pt and Sn. In our tests it moved some heavy elements' by next to nothing, and Bi's in Bi₂Se₃ by over half."], "values": {"sites": {"Sn1": {"isomer_shift_mm_per_s": 1.57, "quadrupole_splitting_mm_per_s": 0.55, "Vzz_1e21_V_per_m2": -6.62, "asymmetry": 0, "Vzz_axis": "along c"}, "Sn2": {"isomer_shift_mm_per_s": 1.57, "quadrupole_splitting_mm_per_s": 0.13, "Vzz_1e21_V_per_m2": -1.56, "asymmetry": 0.15, "Vzz_axis": "along c (towards a neighbouring Pt)"}}, "mean_isomer_shift_mm_per_s": 1.57}, "structure": {"cell": {"a": 4.561, "c": 10.577}, "sites": [["La", "2g", 0, 0.5, 0.2541], ["Pt", "1a", 0, 0, 0], ["Pt", "1b", 0.5, 0.5, 0], ["Pt", "2g", 0, 0.5, 0.6227], ["Ga", "1c", 0.5, 0.5, 0.5], ["Sn", "1d", 0, 0, 0.5], ["Sn", "2g", 0, 0.5, 0.8695]], "relaxed_in": "r²SCAN", "starting_structure": "a calculated one from the Alexandria database"}, "ground_state": {"method": "r²SCAN", "program": "dft", "energy_above_hull_meV_per_atom": 21, "magnetic_order": "none"}, "notes_on_the_results": {"notes": ["By Löwdin's projections, Sn1's valence shell holds 1.31 s and 2.79 p electrons, of which the p orbital along the axis of Vzz holds 1.01 electrons, and the two across it 0.89 each on average; Sn2's valence shell holds 1.39 s and 2.87 p electrons, of which the p orbital along the axis of Vzz holds 0.94 electrons, and the two across it 0.97 each on average. These counts move charge from anions to cations, so they compare only between sites with like neighbours, and to about 0.03 electron. In our tests an imbalance of under 0.2 electron followed the gradient poorly. In a few test crystals an s electron was worth about +3.6 mm/s of shift, and a p electron −0.4."]}, "run_times": {"this_property": ["r²SCAN single point with electric field gradients (10 atoms, 1,800 k-points): 31 s on 16 vCPUs (AMD EPYC).", "r²SCAN single point with electric field gradients (10 atoms, 800 k-points): 59 s on 4 vCPUs (AMD EPYC).", "r²SCAN single point (10 atoms, 384 k-points): 53 s on 4 vCPUs (AMD EPYC).", "Together these used 16 vCPU-minutes."]}}